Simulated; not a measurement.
{"formula": "LiGdSe2", "space_group": "R-3m", "property": "altermagnetism and spin splitting", "method": {"name": "r²SCAN", "program": "dft", "known_error": "Its classing of a given order agreed with a second analysis for all 137 antiferromagnets in our tests, so it is as sure as the calculated order and structure."}, "notes": ["These values belong to the calculated collinear order, which may well not be the real one, and another order would have others.", "The remaining notes are on the crystal's structure and ground state.", "The gap in r²SCAN is typically 20 to 30% too narrow, by our tests.", "r²SCAN can choose the wrong magnetic order, or give one to a crystal that really has none."], "caution": "The crystal's structure or ground state is in some doubt; see the notes after the results.", "values": {"is_altermagnet": false, "largest_spin_moment_within_a_sphere_μB": 6.99}, "structure": {"cell": {"a": 4.107, "c": 19.494}, "sites": [["Li", "3a", 0, 0, 0], ["Gd", "3b", 0, 0, 0.5], ["Se", "6c", 0, 0, 0.2511]], "relaxed_in": "r²SCAN", "starting_structure": "a calculated one from the Materials Project"}, "ground_state": {"method": "r²SCAN", "program": "dft", "energy_above_hull_meV_per_atom": 0, "magnetic_order": "antiferromagnetic"}, "notes_on_the_results": {"notes": ["In the calculated order, spins are opposed in 2/3 of the Gd–Gd pairs at 4.11 Å. The real crystal's pattern can be another.", "It isn't an altermagnet, since a translation takes one spin's atoms to the other's, which makes the two spins' bands the same at every k-point. None of the orders that were searched is one.", "The remaining notes are on the crystal's structure and ground state.", "Learned potentials relaxed some other structures of this formula and put them higher, and DFT didn't calculate them, so one may still be lower."]}}